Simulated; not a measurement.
{"material": "GaN with Yb on 33.3% of the cation sites, stress-free", "series": ["GaN with 16 X on cation sites, in a cell of 48 formula units, stress-free: the element X changes", "GaN with n Yb on cation sites, in a cell of 48 formula units, stress-free: the number n changes"], "method": "Plane-wave PAW DFT in our DFT code, with static nuclei, in a neutral periodic cell of 48 formula units, Ga32Yb16N48. Structures were searched with the learned potential PET-MAD, which also proposed the steps, and relaxed on r²SCAN+rVV10's forces at the k-point (¼, ¼, ¼). Values in r²SCAN, PBEsol and LDA are each relaxed again in that functional, on its own lattice, and HSE06's are single points on the r²SCAN+rVV10 structures. Energies, gaps and charges are taken on four k-points that include Γ, after a search for lower electronic states, which also tries spin in the main method, and in the others if the gap is narrow. A gap is between the last filled and the first empty level there, a defect's included. The smooth cutoff is centred at 570 eV, or 510 eV in HSE06. The cell's size and c/a are free, and it keeps its hexagonal or cubic shape. The cations are in one fixed quasi-random arrangement. The 4f shell of Yb is held in the core. Coordinations are Hoppe's effective ones, with their weighted bond lengths. The layered structure is the wurtzite's own cell, relaxed with each column's mean buckling held at zero, so it needn't be a minimum. Rock salt and zinc blende have a quasi-random arrangement of their own. Two cells' levels are lined up by the mean electrostatic potential at their N atoms. There is no vibrational, surface or interface energy.", "known_errors": ["The checks against measurements give mean differences, for r²SCAN+rVV10 unless another method is named. Our marks were set beforehand. A value's is in brackets, and changes between compositions or stresses have to be within 50% of their size, with 80% going the right way.", "The lattice constant a, against AlScN and GaScN films: 0.8% off on 13 values (mark 1%); the changes are 31% off; 9 of 9 go the right way. This met our marks.", "The ratio c/a, against AlScN, AlBN, GaScN and ZnMgO films: 0.9% off on 20 values (mark 1.5%); the changes are 33% off; 12 of 12 go the right way. This met our marks.", "The HSE06 gap, against AlScN, AlBN, AlYN and ZnMgO films: 12% off on 13 values (mark 10%); the changes are 39% off; 7 of 8 go the right way. This missed our marks.", "The dopant's share past which rock salt is lower than wurtzite, against where it first appears in films: 33% off on 4 values (mark 25%). This missed our marks. It's 49% against 35 to 40% in AlScN, 37% against 58% in ZnMgO, and 19% against 30% in AlCrN.", "Other dopants weren't checked, nor the effects of vacancies or strain.", "VASP's r²SCAN+rVV10 differs by 1% on 7 energies (of 339 meV per formula unit on average).", "In undoped crystals, on 33 energies (of 350 meV per formula unit on average), the differences from the RPA are 3% for r²SCAN+rVV10, 5% for r²SCAN, 9% for PBEsol, 6% for LDA and 4% for HSE06.", "A doped cell's stress-free phases are searched twice, the second time harder. So a lower form may remain.", "Another quasi-random arrangement of the dopants changed 36 energies between phases by 5% on average, and 27 meV per formula unit at most."], "doubts": ["Some of these results are doubtful; see the notes after them."], "energy_over_the_wurtzite_phase_meV_per_formula_unit": {"layered hexagonal (held flat)": {"r²SCAN+rVV10": 238.7, "r²SCAN": 247.9, "PBEsol": 218.8, "LDA": 223.4, "HSE06": 247.9, "methods_agree_on_the_sign": "yes"}, "rock salt": {"r²SCAN+rVV10": 398.2, "PBEsol": 376.4, "LDA": 377.8, "HSE06": 457.3, "methods_agree_on_the_sign": "yes among these, but there is no value in r²SCAN"}, "zinc blende": {"r²SCAN+rVV10": 68.0, "r²SCAN": 67.0, "PBEsol": 62.1, "LDA": 63.0, "HSE06": 72.5, "methods_agree_on_the_sign": "yes"}}, "lowest_of_these": {"r²SCAN+rVV10": "wurtzite", "r²SCAN": "wurtzite", "PBEsol": "wurtzite", "LDA": "wurtzite", "HSE06": "wurtzite"}, "changes": {"from": "GaN, stress-free", "the layered hexagonal (held flat) phase's energy over the wurtzite phase's, in meV per formula unit": {"r²SCAN+rVV10": -251.5, "r²SCAN": -247.5, "PBEsol": -249.3, "LDA": -263.6, "HSE06": -241.8, "methods_agree_on_the_sign": "yes"}, "the rock salt phase's energy over the wurtzite phase's, in meV per formula unit": {"r²SCAN+rVV10": -493.1, "PBEsol": -484.1, "LDA": -502.8, "HSE06": -497.8, "methods_agree_on_the_sign": "yes among these, but there is no value in r²SCAN"}, "the zinc blende phase's energy over the wurtzite phase's, in meV per formula unit": {"r²SCAN+rVV10": 54.3, "r²SCAN": 53.0, "PBEsol": 50.5, "LDA": 52.2, "HSE06": 53.6, "methods_agree_on_the_sign": "yes"}, "the wurtzite phase's gap, in eV": {"r²SCAN+rVV10": 0.0, "r²SCAN": 0.01, "PBEsol": 0.05, "LDA": 0.0, "HSE06": -0.1, "methods_agree_on_the_sign": "no"}, "the wurtzite phase's last filled and first empty levels, in eV": {"HSE06": [-0.6, -0.71]}}, "phases": {"wurtzite": {"search": "PET-MAD relaxed 51 starts, of which 51 kept this phase, and r²SCAN+rVV10 refined 2.", "r²SCAN+rVV10": {"a_A": 3.37, "c_A": 5.265, "c_over_a": 1.562, "mean_u": 0.3887, "least_and_most_buckling_of_a_column_A": [0.37, 0.71], "volume_per_cation_site_A3": 25.9, "by_element": {"Ga": {"coordination": 4.0, "bond_A": 1.969, "bader_charge_e": 1.63}, "Yb": {"coordination": 4.0, "bond_A": 2.187, "bader_charge_e": 1.93}, "N": {"coordination": 3.7, "bond_A": 2.014, "bader_charge_e": -1.73}}}, "r²SCAN": {"a_A": 3.377, "c_A": 5.284}, "PBEsol": {"a_A": 3.372, "c_A": 5.27}, "LDA": {"a_A": 3.34, "c_A": 5.219}, "gap_eV": {"r²SCAN+rVV10": 2.37, "r²SCAN": 2.37, "PBEsol": 1.94, "LDA": 2.13, "HSE06": 3.16}}, "layered hexagonal (held flat)": {"r²SCAN+rVV10": {"a_A": 3.515, "c_A": 4.711, "c_over_a": 1.34, "mean_u": 0.5, "least_and_most_buckling_of_a_column_A": [0.0, 0.0], "volume_per_cation_site_A3": 25.2, "by_element": {"Ga": {"coordination": 3.7, "bond_A": 1.993, "bader_charge_e": 1.64}, "Yb": {"coordination": 4.7, "bond_A": 2.222, "bader_charge_e": 1.94}, "N": {"coordination": 3.8, "bond_A": 2.053, "bader_charge_e": -1.74}}}, "r²SCAN": {"a_A": 3.519, "c_A": 4.746}, "PBEsol": {"a_A": 3.522, "c_A": 4.696}, "LDA": {"a_A": 3.49, "c_A": 4.645}, "gap_eV": {"r²SCAN+rVV10": 1.53, "r²SCAN": 1.52, "PBEsol": 1.11, "LDA": 1.31, "HSE06": 2.25}, "last_filled_and_first_empty_levels'_shifts_from_the_wurtzite_phase_eV": {"HSE06": [0.83, -0.08]}}, "rock salt": {"search": "PET-MAD relaxed 51 starts, of which 51 kept this phase, and r²SCAN+rVV10 refined 2.", "r²SCAN+rVV10": {"a_A": 4.488, "volume_per_cation_site_A3": 22.6, "by_element": {"Ga": {"coordination": 4.5, "bond_A": 2.065, "bader_charge_e": 1.63}, "Yb": {"coordination": 5.7, "bond_A": 2.314, "bader_charge_e": 1.97}, "N": {"coordination": 4.6, "bond_A": 2.13, "bader_charge_e": -1.75}}}, "PBEsol": {"a_A": 4.489}, "LDA": {"a_A": 4.445}, "gap_eV": {"r²SCAN+rVV10": 2.05, "PBEsol": 1.55, "LDA": 1.77, "HSE06": 2.77}, "last_filled_and_first_empty_levels'_shifts_from_the_wurtzite_phase_eV": {"HSE06": [0.5, 0.12]}}, "zinc blende": {"search": "PET-MAD relaxed 51 starts, of which 51 kept this phase, and r²SCAN+rVV10 refined 2.", "r²SCAN+rVV10": {"a_A": 4.703, "volume_per_cation_site_A3": 26.0, "by_element": {"Ga": {"coordination": 4.0, "bond_A": 1.971, "bader_charge_e": 1.61}, "Yb": {"coordination": 4.0, "bond_A": 2.182, "bader_charge_e": 1.91}, "N": {"coordination": 3.7, "bond_A": 2.016, "bader_charge_e": -1.71}}}, "r²SCAN": {"a_A": 4.715}, "PBEsol": {"a_A": 4.706}, "LDA": {"a_A": 4.661}, "gap_eV": {"r²SCAN+rVV10": 2.31, "r²SCAN": 2.32, "PBEsol": 1.86, "LDA": 2.05, "HSE06": 3.12}, "last_filled_and_first_empty_levels'_shifts_from_the_wurtzite_phase_eV": {"HSE06": [-0.08, -0.11]}}}, "r²SCAN+rVV10_structure_of_the_wurtzite_phase": {"cell_A": [[10.111, 0.0, 0.0], [0.0, 11.676, 0.0], [0.0, 0.0, 10.53]], "fractional_positions": {"Ga": "0.9988 0.0134 0.9976; 0.1679 0.2418 0.9993; 0.9975 0.1584 0.2500; 0.9921 0.0093 0.5036; 0.1490 0.2559 0.5021; 0.9933 0.1712 0.7513; 0.1635 0.4129 0.7530; 0.9907 0.6709 0.2604; 0.1535 0.9259 0.2593; 0.9889 0.4945 0.5124; 0.9940 0.6703 0.7441; 0.1586 0.9212 0.7499; 0.3331 0.1694 0.2646; 0.5091 0.4058 0.2611; 0.5144 0.2479 0.4998; 0.3390 0.4949 0.0103; 0.5022 0.7467 0.9969; 0.5160 0.9200 0.2598; 0.5151 0.7496 0.5066; 0.5056 0.9107 0.7445; 0.8317 0.2458 0.9968; 0.6727 0.1592 0.2606; 0.6770 0.9963 0.5046; 0.8325 0.2483 0.5055; 0.6757 0.1631 0.7454; 0.8303 0.4127 0.7500; 0.6563 0.4983 0.9977; 0.8396 0.9208 0.2591; 0.6803 0.5019 0.5072; 0.8294 0.7509 0.5081; 0.6742 0.6690 0.7488; 0.8411 0.9236 0.7452", "Yb": "0.1575 0.4075 0.2360; 0.9942 0.4945 0.9765; 0.1515 0.7588 0.0080; 0.1555 0.7543 0.4903; 0.3332 0.9975 0.0126; 0.5028 0.2559 0.0071; 0.3399 0.9999 0.4782; 0.3273 0.1622 0.7337; 0.5084 0.4172 0.7386; 0.3415 0.6727 0.2374; 0.3320 0.4928 0.4849; 0.3332 0.6697 0.7559; 0.6702 0.0004 0.9955; 0.8299 0.4104 0.2494; 0.8275 0.7569 0.9895; 0.6721 0.6688 0.2507", "N": "0.9971 0.0016 0.1877; 0.1660 0.2241 0.1867; 0.9922 0.1686 0.4385; 0.1389 0.4128 0.4417; 0.9998 0.0097 0.6891; 0.1431 0.2579 0.6874; 0.9992 0.1751 0.9389; 0.1843 0.4051 0.9493; 0.9919 0.5196 0.1821; 0.1517 0.7611 0.2217; 0.9759 0.6534 0.4474; 0.1442 0.9336 0.4398; 0.9975 0.4992 0.7060; 0.1511 0.7588 0.7017; 0.9942 0.6682 0.9249; 0.1522 0.9331 0.9356; 0.3386 0.0004 0.2307; 0.5045 0.2409 0.2166; 0.3297 0.1911 0.4541; 0.5264 0.4099 0.4501; 0.3336 0.9782 0.6900; 0.5181 0.2374 0.6845; 0.3278 0.1689 0.9405; 0.4949 0.4296 0.9424; 0.3487 0.4842 0.2061; 0.5115 0.7726 0.1793; 0.3508 0.6775 0.4485; 0.5288 0.9065 0.4428; 0.3168 0.4930 0.6905; 0.5192 0.7513 0.6900; 0.3341 0.6607 0.9741; 0.4992 0.9002 0.9284; 0.6744 0.0011 0.2053; 0.8341 0.2310 0.1844; 0.6739 0.1606 0.4466; 0.8325 0.4111 0.4578; 0.6721 0.9986 0.6931; 0.8332 0.2497 0.6911; 0.6764 0.1728 0.9290; 0.8081 0.4053 0.9381; 0.6516 0.4912 0.1834; 0.8473 0.7646 0.1965; 0.6727 0.6641 0.4562; 0.8383 0.9163 0.4477; 0.6887 0.5114 0.6902; 0.8342 0.7572 0.6965; 0.6523 0.6566 0.9369; 0.8514 0.9318 0.9277"}}, "notes_on_the_results": {"doubts": ["In r²SCAN, the rock salt phase distorted past our own limit of 0.40 Å rms. It ended 0.41 Å rms from that lattice's sites."]}, "run_times": ["one phase's search with PET-MAD, and its r²SCAN+rVV10 relaxations in our DFT code, 6 runs (96 atoms): 93 to 219 s each on 8 vCPUs (AMD EPYC).", "one route's r²SCAN+rVV10 relaxations and elastic bands in our DFT code, with starts and steps from PET-MAD (96 atoms): 1,490 s on 8 vCPUs (Intel Xeon).", "r²SCAN+rVV10 single points in our DFT code, with a search for lower electronic states and Bader charges (96 atoms): 1,359 s on 8 vCPUs (Intel Xeon).", "the phases, bands and saddle relaxed again in r²SCAN, in our DFT code, with steps from PET-MAD (96 atoms): 703 s on 8 vCPUs (AMD EPYC).", "r²SCAN single points in our DFT code, with a search for lower electronic states (96 atoms): 409 s on 8 vCPUs (Intel Xeon).", "the phases, bands and saddle relaxed again in PBEsol, in our DFT code, with steps from PET-MAD (96 atoms): 561 s on 8 vCPUs (Intel Xeon).", "PBEsol single points in our DFT code, with a search for lower electronic states (96 atoms): 296 s on 8 vCPUs (Intel Xeon).", "the phases, bands and saddle relaxed again in LDA, in our DFT code, with steps from PET-MAD (96 atoms): 672 s on 8 vCPUs (Intel Xeon).", "LDA single points in our DFT code, with a search for lower electronic states (96 atoms): 365 s on 8 vCPUs (Intel Xeon).", "HSE06 single points in our DFT code, with a search for lower electronic states (96 atoms): 1,964 s on 16 vCPUs (Intel Xeon)."]}